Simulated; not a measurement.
{"formula": "Cr6US8", "space_group": "R-3", "property": "electric field gradients and quadrupole couplings", "method": {"name": "r²SCAN", "program": "dft", "known_error": "In our tests on 74 crystals, none a known magnet or with a U, 83 quadrupole couplings lay typically 10% from the measured ones, but small ones can be far off, and in four salts with nearly degenerate d orbitals Fe's Mössbauer splittings were mostly 1.6 to 3 times too large."}, "notes": ["The gradients are for atoms at rest. Vzz is the tensor's principal value of largest size. A coupling is the size of eQVzz/h, for the isotope's tabulated quadrupole moment Q (Stone, IAEA, INDC(NDS)-0833, 2021). A site's number counts its element's sites in the structure's order.", "Spin–orbit coupling is left out, which can move the gradients at and beside U. In our tests it moved some heavy elements' by next to nothing, and Bi's in Bi₂Se₃ by over half.", "The remaining notes are on the crystal's structure and ground state.", "A partly filled 5f shell has several states in r²SCAN, and a calculation can end in one that is up to 0.1 eV per atom above the lowest, with another gap and another ranking of the magnetic orders.", "The ground state's moments on uranium are the spins alone, without the orbital moments that spin–orbit coupling brings. The real moments on uranium, and their order, may be quite different, or they may vanish.", "r²SCAN puts the filled 5f levels of uranium too high and the empty ones too low, which can close a gap.", "Without a U, r²SCAN can turn an insulating sulfide or selenide with moments into a metal, as r²SCAN did GaV₄S₈ in our tests, though most such metals had no gap in HSE06 either.", "r²SCAN can give a metal moments that are too large, or that the real one lacks, and can choose the wrong order.", "r²SCAN's large moments on Cr made several metals' volumes over 5% too large in our tests.", "r²SCAN puts the magnetic metals Cr, Fe and Co too low in energy beside many of their compounds, so this crystal's energy above the hull may be too high."], "caution": "Some of these results are doubtful; see the notes after them.", "values": {"sites": {"Cr": {"Vzz_1e21_V_per_m2": -2.61, "asymmetry": 0.29, "isotope": "53Cr", "quadrupole_coupling_size_MHz": 9.46, "highest_NQR_line_MHz": 4.8}, "U": {"Vzz_1e21_V_per_m2": null}, "S1": {"Vzz_1e21_V_per_m2": 1.85, "asymmetry": 0.57, "isotope": "33S", "quadrupole_coupling_size_MHz": 3.1, "highest_NQR_line_MHz": 1.63}, "S2": {"Vzz_1e21_V_per_m2": -3.44, "asymmetry": 0.59, "isotope": "33S", "quadrupole_coupling_size_MHz": 5.78, "highest_NQR_line_MHz": 3.05}}}, "structure": {"cell": {"a": 9.132, "c": 11.319}, "sites": [["Cr", "18f", 0.0228, 0.1946, 0.3931], ["U", "3a", 0, 0, 0], ["S", "6c", 0, 0, 0.2489], ["S", "18f", 0.0113, 0.3899, 0.2504]], "relaxed_in": "r²SCAN", "starting_structure": "a guess, made by putting other elements into another crystal's structure, and relaxing or resizing it with learned potentials"}, "ground_state": {"method": "r²SCAN", "program": "dft", "energy_above_hull_meV_per_atom": 56, "magnetic_order": "antiferromagnetic"}, "notes_on_the_results": {"notes": ["In 10²¹ V/m², Vzz comes out as −28.3 (asymmetry 0.09) at U. That isn't given as a value, since the f shell may be partly filled, and this calculation can't be relied on for which of its orbitals are filled.", "By Löwdin's projections, S1's p orbital along the axis of Vzz holds 1.53 electrons, and the two across it 1.58 each on average; S2's p orbital along the axis of Vzz holds 1.62 electrons, and the two across it 1.55 each on average. These counts move charge from anions to cations, so they compare only between sites with like neighbours, and to about 0.03 electron. In our tests an imbalance of under 0.2 electron followed the gradient poorly.", "At Cr, a coarser mesh of k-points may change the gradient by up to a quarter, or by 0.04 × 10²¹ V/m² where it is small.", "The gradients are those of the magnetic state, whose order, uneven filling of the orbitals or slight distortion can give a site a gradient or an asymmetry that the structure's symmetry forbids. Where it makes a site's atoms differ, the largest is given. Vzz runs from −3.44 to −2.27 at S2 and from −2.61 to +1.95 at Cr. An NQR line leaves out the hyperfine field of that order, which would split it.", "The remaining notes are on the crystal's structure and ground state.", "In its magnetic order, a distortion strains the crystal by up to 1.2% and shifts atoms by up to 0.08 Å, which is averaged out in the structure that is given.", "Spin–orbit coupling takes the ground state's density of states at the Fermi level from 0.21 to 0.26 per eV per atom."]}, "run_times": {"this_property": ["r²SCAN single point with electric field gradients, with its SCF unconverged, 2 runs (30 atoms, spin-polarised): 39 min (120 k-points) and 44 min (6×6×6 k-mesh) on 16 vCPUs.", "r²SCAN single point with electric field gradients, 2 runs (30 atoms, spin-polarised): 20 min (120 k-points) and 53 min (6×6×6 k-mesh) on 32 vCPUs (Intel Xeon).", "r²SCAN single point, with its SCF unconverged (30 atoms, 210 k-points, spin-polarised): 39 min on 16 vCPUs (AMD EPYC).", "r²SCAN single point (30 atoms, 210 k-points, spin-polarised): 47 min on 32 vCPUs (Intel Xeon).", "Together these used 96 vCPU-hours."]}}